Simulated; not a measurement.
{"formula": "Mg2ZnIn", "space_group": "I4/mmm", "property": "optical response and colour of a metal", "method": {"name": "r²SCAN", "program": "dft", "known_error": "In our tests on 21 metals, its reflectance near 633 nm missed the measured one by 4 percentage points in the median, but by 19 to 28 in copper, TiN and AuAl₂, and in an earlier test by 38 in VN."}, "notes": ["The spectrum is that of independent particles, without local fields or spin–orbit coupling. The free electrons' damping isn't calculated, but taken as 0.1 eV. The transitions between bands are smeared by 0.1 eV, and their lifetimes, which would smooth peaks and dips, are left out.", "A reflectance is a flat surface's at normal incidence, and the colour is that of its mirror reflection in daylight. They and ε are means over polarisations. The film is free-standing and has that mean ε, and the sunlight is AM1.5G. The sphere is far smaller than the wavelength, and a value for a range is a mean over photon energy. The dip is the lowest clear local minimum from 390 to 750 nm, and its place is only rough.", "The lowest plasmon is taken as the first energy at which ε₁ rises through zero with an ε₂ under 2, or under 5 if that zero is sharp. The strongest peak of energy loss can lie far higher. Over 8 eV ε₁ often grazes zero, so the plasmon can be many eV wide, and another zero could have counted. Its energy hasn't been tested against measurement."], "caution": "The crystal's structure or ground state is in some doubt; see the notes after the results.", "structure": {"cell": {"a": 4.351, "c": 8.465}, "sites": [["Mg", "4d", 0, 0.5, 0.25], ["Zn", "2a", 0, 0, 0], ["In", "2b", 0, 0, 0.5]], "relaxed_in": "r²SCAN", "starting_structure": "a calculated one from the Alexandria database"}, "values": {"unscreened_plasma_energy_of_free_electrons_eV": 9.19, "polarisation_of_plasmon_and_onset": "none, as they are those of the mean ε", "lowest_plasmon_eV": 11.62, "interband_onset_eV": null, "reflectance_percent": {"450 nm": 84, "550 nm": 82, "633 nm": 76, "650 nm": 75}, "permittivity_at_633_nm": {"ε1": -22, "ε2": 29}, "dip_in_reflectance": {"wavelength_nm": 720, "reflectance_percent": 72}, "interband_ε2": {"0.5 eV": 49, "0.75 eV": 16, "1 eV": 11, "1.25 eV": 15, "1.5 eV": 25, "2 eV": 28, "3 eV": 6.3, "5 eV": 1.4}, "plasmonic_quality_−ε1/ε2_at_633_nm": 0.76, "colour_CIELAB": {"L*": 92, "a*": -3, "b*": -3, "C*": 4}, "sunlight_absorbed_by_an_opaque_piece_percent": 16, "daylight_through_a_10_nm_film_percent": 13, "width_of_hyperbolic_range_eV": 0.0, "absorption_of_a_small_sphere_in_water_um2_per_um3": {"400 to 700 nm": 6.2, "700 to 1350 nm": 2.5}, "mean_interband_ε2_from_800_to_2500_nm": 19}, "ground_state": {"method": "r²SCAN", "program": "dft", "energy_above_hull_meV_per_atom": 69, "magnetic_order": "none"}, "notes_on_the_results": {"notes": ["With the transitions between bands, the lowest plasmon lies at 11.62 eV, where the mean ε₁ rises through zero and ε₂, with the free electrons' part, is 0.22.", "Up to 8 eV, the mean ε₂ of the transitions between bands has a local peak of 28 at 2.0 eV. It is already over 1 at 0.3 eV, the lowest energy that is looked at, so no onset is given. A clear window, in which it stays under 1 just above the plasmon, is looked for only where the plasmon lies under 5 eV.", "At 633 nm, depending on the polarisation, it reflects 79% across c and 69% along c, a contrast of 9 points by the unrounded values.", "Between 0.5 and 5 eV, a small sphere of it in water absorbs with its most prominent peak at 1.65 eV, where its cross-section for each volume is 6.2 μm² per μm³ and ε is −6.8 + 13i for the polarisation that absorbs most. By 5 eV that cross-section has risen further, to 109. The sphere's plasmon needs ε₁ near −3.5 and a small ε₂.", "The remaining notes are on the crystal's structure and ground state.", "Another structure of this formula, one from Alexandria in space group P4/mmm, lies 14 meV per atom below the crystal."]}, "run_times": {"this_property": ["r²SCAN single point with independent-particle optics (4 atoms, 800 k-points, 400-point k-mesh for the optics, 48 bands, k·p interpolation between the k-points): 53 s on 4 vCPUs (Intel Xeon)."]}}